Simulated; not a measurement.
{"formula": "Ge8Te7Se", "space_group": "R3m", "property": "self-trapping of a carrier as a small polaron", "of": {"carrier": "electron"}, "method": {"name": "r²SCAN+rVV10 supercell at one k-point, searched from several distortions in PBEsol, with the carrier's self-interaction avoided by taking its energy from an orbital of the distorted, neutral cell and its forces from a run with a twentieth of it", "program": "VASP 6.6.1, with our DFT code for the permittivities", "known_error": "In 34 cases in oxides and halides, of which only three were free holes, it agreed with measurement on whether a carrier traps itself."}, "notes": ["A starting distortion around a single atom was calculated for Ge, and for no other element. A lower state may have been missed, since the starting structures covered three of the four sites of Ge.", "Only a few of the crystal's bonds and sites were distorted, so a trap elsewhere isn't ruled out.", "The values leave out spin–orbit coupling."], "caution": "The crystal's structure or ground state is in some doubt; see the notes after the results.", "structure": {"cell": {"a": 8.284, "c": 21.624}, "sites": [["Ge", "3a", 0, 0, 0], ["Ge", "3a", 0, 0, 0.4993], ["Ge", "9b", 0.1585, 0.8415, 0.8318], ["Ge", "9b", 0.1654, 0.8346, 0.334], ["Te", "3a", 0, 0, 0.2663], ["Te", "9b", 0.1665, 0.8335, 0.0991], ["Te", "9b", 0.1666, 0.8334, 0.5991], ["Se", "3a", 0, 0, 0.7716]], "relaxed_in": "r²SCAN+rVV10", "starting_structure": "an ordered model of a disordered alloy, made by putting other elements into a structure from the Materials Project or the Crystallography Open Database and relaxing it with the learned potential PET-OMat"}, "values": {"trapping_energy_eV": 0.0}, "ground_state": {"method": "r²SCAN+rVV10", "program": "our DFT code", "energy_above_hull_meV_per_atom": 37, "magnetic_order": "none"}, "notes_on_the_results": {"notes": ["The supercell has 64 atoms, and its images lie 12.0 Å apart. In that cell, at one mean-value k-point, away from Γ, VASP relaxed five starting distortions with PBEsol, in which none bound the electron, and then the likeliest of them with r²SCAN+rVV10. In r²SCAN+rVV10, at that k-point, the undistorted cell's lowest empty orbital is 77% on Ge and 21% on Te, counting only what lies within spheres about the atoms, which would miss much of it if it is s-like.", "No self-trapped electron was found. From the likeliest starting structure it spread too far to count as localised in both functionals, even when the forces that it exerts on the atoms were artificially increased. So the trapping energy is given as 0. A large polaron, wider than the cell, isn't ruled out.", "The remaining notes are on the crystal's structure and ground state.", "In r²SCAN+rVV10, a gap as narrow as this crystal's is often half the real one, or less."]}, "run_times": {"this_property": ["Our DFT code, r²SCAN single point (16 atoms, 3×3×3 k-mesh): 13 s on 4 vCPUs (Intel Xeon 6975P-C).", "Our DFT code, r²SCAN single point (16 atoms, 98 k-points): 8 s on 16 vCPUs (AMD EPYC).", "Our DFT code, r²SCAN single point with band energies (16 atoms, 4×4×4 k-mesh, bands at 51 k-points): 17 s on 16 vCPUs (AMD EPYC).", "Our DFT code, r²SCAN single point with band energies, 3 runs (16 atoms, 4×4×4 k-mesh): from 40 s (bands at 22 k-points) to 55 s (bands at 25 k-points) on 4 vCPUs (Intel Xeon), summing to 2.3 min.", "Our DFT code, r²SCAN DFPT permittivity and Born charges with their ground state (16 atoms, 25 k-points): 45 min on 4 vCPUs (Intel Xeon Platinum 8488C).", "Our DFT code, r²SCAN DFPT Γ-point phonons with their ground state (16 atoms, 25 k-points): 39 min on 16 vCPUs (Intel Xeon)."]}}